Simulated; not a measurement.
{"formula": "InAlP2", "space_group": "P-4m2", "property": "a dopant's or impurity's charge states, levels and formation energy", "of": {"defect": "Sr on Al's site"}, "series": ["Guests on Al's site in InAlP2 (P-4m2)", "Sr on Al's site in different crystals"], "results": {"r²SCAN": {"method": {"name": "r²SCAN supercell at one k-point, searched from several starting structures in PBEsol, corrected for its size, and set against HSE06's band edges, with the energies of the states that are stable or nearly so from a larger supercell of 96 atoms", "program": "VASP 6.6.1 for the supercells and the alignment of the band edges, and our DFT code for the host's permittivities, gap in HSE06 and competing phases, with our own scripts for the search, the relaxations and the size correction", "known_error": "As it's run here, 23 levels of single acceptors were 0.20 eV from measured ones on average, or 48% of their mean depth, and mostly too deep. It gave no value for 1 more, which may be the harder ones. The tests of the method as it's run here weren't blind: the calculation, and our rules for which values count, were refined after results on those cases had been seen, though nothing was fitted to them. With earlier builds and no larger supercell, a blind test missed our pass mark on 15 acceptors, whose depths were 0.20 eV from measured ones on average (75% of the mean depth), and mostly too large. Formation energies were checked only for 8 interstitial 3d metals in Si, and were 0.43 eV (16%) from measured ones on average, and mostly too low.", "formation_energies": "They are VASP's, all raised by 0.01 eV, which is our DFT code's difference from it on single points at a charge of −1, each with its own elements. That is because VASP's PAW files here are lighter."}, "values": {"host_band_gap_in_HSE06_eV": 2.27, "stable_charges": [1, 0, -1], "transition_levels": [{"charges": "+1/0", "above_valence_band_eV": 0.04, "below_conduction_band_eV": 2.22}, {"charges": "0/-1", "above_valence_band_eV": 0.51, "below_conduction_band_eV": 1.75}], "formation_energy_with_fermi_level_at_valence_band_top_eV": {"+1": 2.62, "0": 2.67, "-1": 3.18}, "formation_energy_with_fermi_level_in_mid_gap_eV": 2.05, "growth_for_these_energies": {"favours_the_defect": "most", "chemical_potentials_from_elements_at_0_K_eV": {"Sr": -2.39, "Al": -1.25}, "in_equilibrium_with": ["the phases into which the crystal would decompose, in its place", "solid InP from the Materials Project", "solid AlP from the Materials Project", "solid SrP₃ from the Materials Project", "solid SrIn₂P₂ from the Materials Project"]}, "unpaired_electrons": {"+1": 2, "0": 1, "-1": 0}}, "bader_charges": {"method": "Bader's partition of r²SCAN's density in our DFT code, on VASP's structures and spins, in units of e. They are usually much smaller than formal charges.", "by_the_cell's_charge": {"+1": {"guest": 1.46, "atom_that_it_replaces": 2.2, "nearest_neighbours": [{"element": "P", "count": 4, "mean_charge": -1.33, "in_the_perfect_crystal": -1.59}]}, "0": {"guest": 1.42, "atom_that_it_replaces": 2.2, "nearest_neighbours": [{"element": "P", "count": 4, "mean_charge": -1.42, "in_the_perfect_crystal": -1.59}]}, "−1": {"guest": 1.42, "atom_that_it_replaces": 2.2, "nearest_neighbours": [{"element": "P", "count": 4, "mean_charge": -1.52, "in_the_perfect_crystal": -1.59}]}}}, "second_code": {"method": "Our DFT code repeated the stable states in r²SCAN as single points on VASP's structures and spins, with its own PAW files and its own energies of the elements. It then searched each for a lower electronic state, with the spin free and the atoms held. The structures, the band edges, any change in a larger supercell and any hydrogen-like estimate are taken from the first calculation, so those aren't checked.", "levels_above_valence_band": {"(+1/0)": {"VASP_eV": 0.04, "dft_eV": 0.03, "difference_as_percent_of_the_gap": -0.5}, "(0/−1)": {"VASP_eV": 0.51, "dft_eV": 0.5, "difference_as_percent_of_the_gap": -0.5}}, "formation_energy_from_the_elements_in_mid_gap": {"VASP_eV": 0.91, "dft_eV": 0.91, "difference_as_percent": 0.8}, "search_by_charge": {"+1": "It found a state 0.11 eV below its first run, with opposed moments and no net spin.", "0": "It found no state more than 0.05 eV lower.", "−1": "It found no state more than 0.05 eV lower."}}}, "HSE06": {"method": {"name": "HSE06 supercell at one k-point, with the atoms relaxed from where r²SCAN left them after a search in PBEsol, and corrected for its size, with r²SCAN's changes of energy in a larger supercell of 96 atoms", "program": "Our DFT code, after the semilocal runs in VASP 6.6.1, with our own scripts for the search, the relaxations and the size correction", "known_error": "As it's run here, 22 levels of single acceptors were 0.12 eV from measured ones on average, or 29% of their mean depth. It gave no value for 2 more, which may be the harder ones. The tests of the method as it's run here weren't blind: the calculation, and our rules for which values count, were refined after results on those cases had been seen, though nothing was fitted to them."}, "values": {"host_band_gap_eV": 2.27, "stable_charges": [1, 0, -1], "transition_levels": [{"charges": "+1/0", "above_valence_band_eV": 0.07, "below_conduction_band_eV": 2.2}, {"charges": "0/-1", "above_valence_band_eV": 0.35, "below_conduction_band_eV": 1.92}], "capture_of_a_carrier": {"charge_before": 0, "captures": "electron", "zero_phonon_line_eV": 1.92, "relaxation_energy_eV": 0.29, "mean_phonon_energy_meV": 28, "huang_rhys_factor": null, "classical_barrier_to_nonradiative_capture_eV": 2.31, "emission_peak_if_radiative_eV": 1.63, "emission_width_at_300_K_eV": 0.3}}}, "DD-RSH-CAM": {"method": {"name": "DD-RSH-CAM supercell at one k-point, with the atoms relaxed from where r²SCAN left them after a search in PBEsol, and corrected for its size, with r²SCAN's changes of energy in a larger supercell of 96 atoms", "program": "Our DFT code, after the semilocal runs in VASP 6.6.1, with our own scripts for the search, the relaxations and the size correction", "known_error": "As it's run here, 20 levels of single acceptors were 0.53 eV from measured ones on average, or 122% of their mean depth, and mostly too deep. We count that as a miss. It gave no value for 4 more, which may be the harder ones. The tests of the method as it's run here weren't blind: the calculation, and our rules for which values count, were refined after results on those cases had been seen, though nothing was fitted to them."}, "values": {"host_band_gap_eV": 2.38, "stable_charges": [1, 0, -1], "transition_levels": [{"charges": "+1/0", "above_valence_band_eV": 0.17, "below_conduction_band_eV": 2.21}, {"charges": "0/-1", "above_valence_band_eV": 0.46, "below_conduction_band_eV": 1.92}]}}}, "formation_energy_from_the_elements_in_mid_gap": {"about": "The guest comes from its element at 0 K, and any atom that it replaces returns to its own, so no compound limits their chemical potentials. The Fermi level is in the middle of HSE06's gap, and each method has its own lowest charge there. The elements have r²SCAN's structures and magnetic orders in each method, but for weak moments and moves worth under 0.05 eV, and any change that r²SCAN found in a larger supercell is added in each. Unless it's noted otherwise, the r²SCAN and rev-vdW-DF2 values are VASP's, shifted by our DFT code's difference from it on single points in r²SCAN. The HSE06 value comes from the same code and supercells as its levels, with no dispersion forces. The rev-vdW-DF2 value comes from single points in VASP on r²SCAN's structures and spins, at each charge within 0.5 eV of the lowest in r²SCAN. HSE06's and rev-vdW-DF2's formation energies haven't been checked against measurements.", "r²SCAN": {"program": "VASP, shifted towards our DFT code", "charge": -1, "energy_eV": 0.91}, "HSE06": {"program": "our DFT code", "charge": -1, "energy_eV": 1.0, "by_charge_with_fermi_level_at_valence_band_top_eV": {"+1": 1.71, "0": 1.78, "−1": 2.13}}, "rev-vdW-DF2": {"program": "VASP, shifted towards our DFT code", "charge": -1, "energy_eV": 0.99}, "agreement": {"on_the_sign": "they agree", "spread_eV": 0.09, "spread_as_percent_of_the_mean_size": 9}}, "explaining_quantities": {"about": "These are for the first supercell, and the charges that came out stable, except those whose energy is only an estimate. Each functional relaxes from the last one's structure, and stops once it's predicted to gain under 8 meV more (16 in r²SCAN, after its first step), so distances may be a few hundredths of an Å off its own minimum, or still the last one's. One k-point can split bonds that should be equal, by as much as 6% for a soft centre in a narrow gap, and so a splitting of that size doesn't show a real distortion. A guest's move off its site may be false too. Orbitals are Kohn–Sham ones at the supercell's one k-point, which misses the band edges, and count from that functional's own valence-band top with no correction for the cell's charge, so they aren't transition levels. The nearest atoms needn't all be bonded.", "host_band_edges_on_r²SCAN's_structure_with_the_mean_potentials_aligned": {"r²SCAN": {"valence_band_top_eV": 0.0, "conduction_band_bottom_eV": 1.92}, "HSE06": {"valence_band_top_eV": -0.27, "conduction_band_bottom_eV": 2.0}}, "host_static_permittivity_in_r²SCAN_principal_values": [10.9, 10.9, 11.0], "r²SCAN": {"moments_and_shares": "within VASP's atomic spheres", "nearest_atoms_of_the_replaced_atom_Å": {"P": [2.39, 2.39, 2.39, 2.39]}, "by_charge": {"+1": {"nearest_atoms_Å": {"P": [2.88, 2.88, 2.89, 2.9]}, "guest_off_its_site_Å": 0.55, "largest_move_of_a_host_atom_Å": 0.78, "the_cell's_moment_μB": 2, "moment_on_the_guest_μB": 0.11, "highest_filled_orbital": {"eV": -0.33, "percent_on_the_guest": 5}, "lowest_empty_orbital": {"eV": -0.12, "percent_on_the_guest": 13}}, "0": {"nearest_atoms_Å": {"P": [2.81, 2.81, 2.88, 2.88]}, "guest_off_its_site_Å": 0.52, "largest_move_of_a_host_atom_Å": 0.69, "the_cell's_moment_μB": 1, "moment_on_the_guest_μB": 0.04, "highest_filled_orbital": {"eV": -0.16, "percent_on_the_guest": 5}, "lowest_empty_orbital": {"eV": 0.28, "percent_on_the_guest": 8}}, "-1": {"nearest_atoms_Å": {"P": [2.82, 2.82, 2.82, 2.83]}, "guest_off_its_site_Å": 0.05, "largest_move_of_a_host_atom_Å": 0.46, "the_cell's_moment_μB": 0, "highest_filled_orbital": {"eV": -0.01, "percent_on_the_guest": 9}, "lowest_empty_orbital": {"eV": 2.22, "percent_on_the_guest": 1}}}}, "HSE06": {"moments_and_shares": "Hirshfeld's and Voronoi's, in our DFT code", "nearest_atoms_of_the_replaced_atom_Å": {"P": [2.39, 2.39, 2.39, 2.39]}, "by_charge": {"+1": {"nearest_atoms_Å": {"P": [2.86, 2.86, 2.88, 2.89]}, "guest_off_its_site_Å": 0.57, "largest_move_of_a_host_atom_Å": 0.75, "the_cell's_moment_μB": 0, "highest_filled_orbital": {"eV": -0.37, "percent_on_the_guest": 3}, "lowest_empty_orbital": {"eV": 0.45, "percent_on_the_guest": 7}}, "0": {"nearest_atoms_Å": {"P": [2.83, 2.84, 2.84, 2.88]}, "guest_off_its_site_Å": 0.43, "largest_move_of_a_host_atom_Å": 0.91, "the_cell's_moment_μB": 1, "moment_on_the_guest_μB": 0.08, "highest_filled_orbital": {"eV": -0.23, "percent_on_the_guest": 5}, "lowest_empty_orbital": {"eV": 0.61, "percent_on_the_guest": 7}}, "-1": {"nearest_atoms_Å": {"P": [2.81, 2.81, 2.81, 2.82]}, "guest_off_its_site_Å": 0.04, "largest_move_of_a_host_atom_Å": 0.45, "the_cell's_moment_μB": 0, "highest_filled_orbital": {"eV": -0.08, "percent_on_the_guest": 5}, "lowest_empty_orbital": {"eV": 2.61, "percent_on_the_guest": 1}}}}, "DD-RSH-CAM": {"moments_and_shares": "Hirshfeld's and Voronoi's, in our DFT code", "nearest_atoms_of_the_replaced_atom_Å": {"P": [2.39, 2.39, 2.39, 2.39]}, "by_charge": {"+1": {"nearest_atoms_Å": {"P": [2.85, 2.86, 2.88, 2.89]}, "guest_off_its_site_Å": 0.59, "largest_move_of_a_host_atom_Å": 0.75, "the_cell's_moment_μB": 0, "highest_filled_orbital": {"eV": -0.38, "percent_on_the_guest": 3}, "lowest_empty_orbital": {"eV": 0.62, "percent_on_the_guest": 7}}, "0": {"nearest_atoms_Å": {"P": [2.81, 2.82, 2.85, 2.85]}, "guest_off_its_site_Å": 0.5, "largest_move_of_a_host_atom_Å": 0.68, "the_cell's_moment_μB": 1, "moment_on_the_guest_μB": 0.07, "highest_filled_orbital": {"eV": -0.2, "percent_on_the_guest": 8}, "lowest_empty_orbital": {"eV": 0.76, "percent_on_the_guest": 6}}, "-1": {"nearest_atoms_Å": {"P": [2.81, 2.81, 2.81, 2.82]}, "guest_off_its_site_Å": 0.05, "largest_move_of_a_host_atom_Å": 0.44, "the_cell's_moment_μB": 0, "highest_filled_orbital": {"eV": -0.08, "percent_on_the_guest": 6}, "lowest_empty_orbital": {"eV": 2.73, "percent_on_the_guest": 1}}}}}, "structure": {"host": {"relaxed_in": "r²SCAN", "relaxed_by": "our DFT code", "cell": {"a": 4.016, "c": 5.694}, "sites": [["In", "1a", 0, 0, 0], ["Al", "1c", 0.5, 0.5, 0.5], ["P", "2g", 0, 0.5, 0.2724]], "starting_structure": "a calculated one, made by putting other elements into a structure from the Materials Project or the Crystallography Open Database and relaxing it with the learned potential PET-OMat"}, "defect_in_r²SCAN": {"supercell_vectors_Å": [[-4.016, -8.033, -5.694], [4.016, -8.033, 5.694], [-8.033, 4.016, 5.694]], "the_16_nearest_atoms_from_the_guest_by_charge_Å": {"+1": [["P", -2.18, -0.01, -1.88], ["P", 2.14, -0.01, -1.92], ["P", -0.04, 2.63, 1.19], ["P", -0.02, -2.64, 1.19], ["In", 2.13, -2.09, 2.39], ["In", 2.11, 2.09, 2.42], ["In", -2.17, -2.08, 2.41], ["In", -2.2, 2.06, 2.4], ["Al", 4.03, 0.01, -0.56], ["Al", -4.12, -0.01, -0.6], ["Al", -0.02, 4.14, -0.59], ["Al", 0.03, -4.18, -0.57], ["P", 1.98, -0.01, 3.83], ["P", -2.03, -0.01, 3.85], ["In", 1.97, -2.01, -3.4], ["In", -2.04, 1.95, -3.41]], "0": [["P", -0.04, 2.57, 1.14], ["P", -0.02, -2.57, 1.15], ["P", -2.19, 0.01, -1.86], ["P", 2.16, 0.02, -1.91], ["In", 2.08, -2.08, 2.41], ["In", 2.06, 2.12, 2.42], ["In", -2.13, -2.07, 2.42], ["In", -2.15, 2.1, 2.41], ["Al", 4.02, 0.04, -0.53], ["Al", -4.11, 0.01, -0.57], ["Al", 0.02, -4.13, -0.52], ["Al", -0.02, 4.15, -0.53], ["P", 1.97, 0.01, 3.83], ["P", -2.03, 0.02, 3.86], ["In", 1.98, -1.99, -3.37], ["In", -2.08, -1.97, -3.35]], "-1": [["P", 0.0, -2.33, 1.6], ["P", -2.4, 0.03, -1.5], ["P", 0.0, 2.36, 1.55], ["P", 2.4, 0.05, -1.5], ["Al", 0.02, -4.03, 0.07], ["In", 2.05, -2.0, -2.86], ["In", -2.11, -2.0, -2.87], ["Al", -0.04, 4.09, 0.06], ["In", 2.05, 2.08, -2.87], ["In", -2.09, 2.06, -2.88], ["In", -2.04, -2.01, 2.96], ["In", 2.05, -2.03, 2.94], ["Al", 4.12, 0.07, 0.04], ["Al", -4.15, 0.02, -0.02], ["In", -2.05, 2.11, 2.93], ["In", 2.03, 2.12, 2.94]]}}}, "notes": {"on all the methods": ["Charges from +1 to −1 were calculated, in a supercell of 48 atoms whose images lie 10.6 Å apart. There, at one mean-value k-point, away from Γ, VASP relaxed 31 defect structures with PBEsol, and then, with r²SCAN, the best at each charge that the defect held. A relaxation stops, often at its first step in the second functional, once it is predicted to gain under 4 meV more in the first or 8 meV in the second (16 after its first step), and that gain is counted. One that runs out of steps may have up to 50 meV left. The size correction (after Kumagai and Oba) uses a static permittivity of 10.9 to 11.0 by axis. Of the structures in PBEsol, 16 began from random distortions, at charges of 0 and −1. Where PBEsol left other forms near the best there, the lowest few were relaxed in r²SCAN too. Last, four in PBEsol began from the best structure of a nearby charge. That stage found no clearly lower state that is counted. Since the first supercell's size can decide between close structures, one more of them, at a charge of −1, was relaxed in r²SCAN in a larger one too. No clearly lower state came of that. Afterwards the best structure was relaxed again in r²SCAN with another net moment: 2 μB at +1. Such starting structures were picked by the spins that a hybrid or a second code had found in a first pass, by close d orbitals, or by the next charge's new spin. That gave a lower state, in the first supercell by 0.40 eV at +1 (from 0 to 2 μB).", "Only the nearest neighbours are listed, so longer bonds may be left out.", "Every value leaves out spin–orbit coupling, which in r²SCAN narrows the host's gap by 0.05 eV (3%).", "The host was relaxed with its symmetry kept. On a coarser k-mesh that both codes took, VASP's gap with the supercell's PAW files differs from our DFT code's in HSE06 by +0.003 eV (+0.1%), and in DD-RSH-CAM by +0.011 eV (+0.5%).", "DD-RSH-CAM's share of exact exchange comes from the electronic permittivity in r²SCAN, and wasn't made self-consistent. Fitted to the screening in the random-phase approximation on r²SCAN's bands, its inverse range is 1.22 Å⁻¹.", "The search can still miss a lower structure. In 91 settled defects of a random sample, twelve further random starting structures at each charge that they held lowered the least energy at some Fermi level by over 0.1 eV in 11, in r²SCAN's first supercell. The median of those falls was 0.4 eV (17% of the gap), and the largest 1.9 eV. Counting unstable charges too, 27 of 424 states fell by over 0.1 eV. This record's values include no such further random structures.", "To scale any error here, 0.1 eV is 4.4% of this crystal's gap in HSE06. The tests and other runs of ours that the methods' notes cite mostly used earlier builds of the programs."], "on r²SCAN": ["At a charge of +1, r²SCAN in our DFT code has a state with opposed moments and no net spin that lies 0.11 eV lower on the same structure. It has a carrier in a wide orbital, which that functional's narrow gap favours, so it may be false.", "Unless it is said below, a deep level stays put while those edges move, so its depth changes by that edge's shift.", "That changed their energies by −0.10 eV at +1, +0.02 eV at 0, +0.10 eV at 0 with the hole trapped and +0.03 eV at −1. The results include those changes, while the structures and the relaxation that follows a capture are the first cell's. Any other charge takes the change of the nearest one that was repeated without a trapped carrier. Counting from the valence-band top, the first cell alone gave (0/−1) at 0.54 eV. A still larger cell might move (+1/0) by up to as much again, either way.", "At a charge of −1, it has 4 P at 2.83 Å, where Al had 4 P at 2.39 Å. At a charge of 0, with one unpaired electron and 55% of the atoms' spin on two P, it has 4 P at 2.81 to 2.88 Å, where Al had 4 P at 2.39 Å, and lies 0.5 Å off the site. At a charge of +1, with two unpaired electrons and 53% of the atoms' spin on two P, it has 4 P at 2.89 Å, where Al had 4 P at 2.39 Å, and lies 0.6 Å off the site, and 2 P atoms have moved 0.8 Å away from the defect's site.", "These energies put the crystal 14 meV per atom above its competing phases of other formulas, which is within the functional's error, so it is taken as level with them, which narrows the chemical potentials' range or fixes them.", "Of that relaxation, 0.05 eV is the correction for the cell's size, mostly for the ions' polarisation beyond it. The motion and its forces are only those within the cell. By the forces that set off that motion, the phonons' mean energy is 21 meV, and so the Huang–Rhys factor is 14. That makes the band 0.18 eV wide at half its height in the cold, and 0.29 eV at 300 K. The two states' parabolas cross 1.9 eV up, which is the classical barrier to capture without light. Any error in HSE06's gap passes into these energies. Stiff modes rule the phonons' mean energy, so the Huang–Rhys factor is a lower bound. In our tests of an earlier version of this method in GaN, emission peaks were 0.15 to 0.9 eV too low, or 4 to 26% of its gap.", "The supercell's shape and volume were held, and the strain around this Sr reaches its images, so the formation energies may be too high or too low.", "The level (+1/0) lies inside r²SCAN's own valence band, and would leave the gap if it moved with that edge to HSE06's. The level (+1/0) lies so near the valence-band top that the charge +1 may not be stable.", "The chemical potentials rest on energies at 0 K in r²SCAN, by our DFT code, of the elements, the host and any competing phases, each relaxed within its symmetry and searched for lower magnetic states in small cells. Those phases were picked from lists of known and predicted crystals by earlier calculations and learned potentials' estimates, so one may have been missed. Unmeasured cells that seem to be only the host with a little of the guest weren't counted."], "on HSE06": ["Our DFT code then relaxed the perfect cell and six of the defect's structures in HSE06, on the same lattice. The perfect cell's atoms hardly moved. The valence-band top and the gap of 2.27 eV are HSE06's by our DFT code for the crystal's own cell, whose atoms were relaxed likewise, but on a k-mesh and with its symmetry kept. That hardly changed the gap.", "At each structure's end our DFT code searched for a lower electronic state, with the net spin free. The atoms were held in that search, so it can miss a state that is lower only once they have moved. At a charge of +1 the state that counts is that search's, with opposed moments and no net spin, and lies 0.09 eV below the state with two unpaired electrons from which the search began, which is part of its gain on relaxing.", "That changed their energies by −0.10 eV at +1, +0.02 eV at 0 and +0.03 eV at −1. HSE06 wasn't run in that cell, and its energies at those charges are given the same changes. A still larger cell might move a level by up to as much again, either way. Any other charge takes the change of the nearest one that was repeated without a trapped carrier. Where its own hole is spread and not trapped, that state takes the change of the one without it.", "Counting from the valence-band top, the study from r²SCAN's energies, in the same gap, has (+1/0) at 0.04 eV; (0/−1) at 0.51 eV.", "At a charge of −1, it has 4 P at 2.81 Å, where Al had 4 P at 2.39 Å. At a charge of 0, with one unpaired electron and 53% of the atoms' spin on one P, it has 4 P at 2.83 to 2.88 Å, where Al had 4 P at 2.39 Å, and lies 0.4 Å off the site, and one P atom has moved 0.9 Å away from the defect's site. At a charge of +1, it has 4 P at 2.86 to 2.89 Å, where Al had 4 P at 2.39 Å, and lies 0.6 Å off the site, and 2 P atoms have moved 0.7 Å away from the defect's site.", "The defect's own relaxation in HSE06 gained 0.10 eV at +1, 0.01 eV at 0 and 0.01 eV at −1.", "The atoms then move, by 5.3 amu^½ Å in mass-weighted distance, and give 0.29 eV to phonons, so the emission peaks at 1.63 eV. Of that relaxation, 0.04 eV is the correction for the cell's size, mostly for the ions' polarisation beyond it. The motion and its forces are only those within the cell. By the forces that set off that motion, the phonons' mean energy is 28 meV. That makes the band 0.21 eV wide at half its height in the cold, and 0.30 eV at 300 K. The two states' parabolas cross 2.3 eV up, which is the classical barrier to capture without light. Any error in HSE06's gap passes into these energies. Stiff modes rule the phonons' mean energy, and far softer ones the atoms' motion, so that Huang–Rhys factor can't be trusted. This hybrid's light, as it's calculated here, wasn't checked against measurement.", "The level (+1/0) lies so near the valence-band top that the charge +1 may not be stable.", "The search can miss holes that are trapped on separate anions, and the hybrid was given a further start for them only where its notes say so, on one choice of atoms. So a state with several holes may lie lower than any here, by some tenths of an eV or more, which would move or add levels on the valence band's side.", "This Sr has no valence electron left to give once the defect's charge is −1, so at +1 the further holes are on the host's atoms."], "on DD-RSH-CAM": ["Our DFT code then relaxed the perfect cell and six of the defect's structures in DD-RSH-CAM, on the same lattice. The perfect cell's atoms moved by up to 0.01 Å, which gained 0.00 eV, and the defect's structures were given the same moves beforehand. The valence-band top and the gap of 2.38 eV are DD-RSH-CAM's by our DFT code for the crystal's own cell, whose atoms were relaxed likewise, but on a k-mesh and with its symmetry kept. That hardly changed the gap. DD-RSH-CAM's share of exact exchange falls from 100% at short range to 12% at long range, which is the inverse of the crystal's electronic permittivity, and is half way between at 0.4 Å.", "At each structure's end our DFT code searched for a lower electronic state, with the net spin free. The atoms were held in that search, so it can miss a state that is lower only once they have moved. At a charge of +1 the state that counts is that search's, with opposed moments and no net spin, and lies 0.10 eV below the state with two unpaired electrons from which the search began, which is part of its gain on relaxing.", "That changed their energies by −0.10 eV at +1, +0.02 eV at 0 and +0.03 eV at −1. DD-RSH-CAM wasn't run in that cell, and its energies at those charges are given the same changes. A still larger cell might move a level by up to as much again, either way. Any other charge takes the change of the nearest one that was repeated without a trapped carrier. Where its own hole is spread and not trapped, that state takes the change of the one without it.", "Counting from the valence-band top, the study from r²SCAN's energies, in HSE06's gap of 2.3 eV, has (+1/0) at 0.04 eV; (0/−1) at 0.51 eV.", "At a charge of −1, it has 4 P at 2.81 Å, where Al had 4 P at 2.39 Å. At a charge of 0, with one unpaired electron and 54% of the atoms' spin on two P, it has 4 P at 2.81 to 2.85 Å, where Al had 4 P at 2.39 Å, and lies 0.5 Å off the site. At a charge of +1, it has 4 P at 2.85 to 2.89 Å, where Al had 4 P at 2.39 Å, and lies 0.6 Å off the site, and 2 P atoms have moved 0.7 to 0.8 Å away from the defect's site.", "The defect's own relaxation in DD-RSH-CAM gained 0.11 eV at +1, 0.01 eV at 0 and 0.01 eV at −1.", "Of that relaxation, 0.05 eV is the correction for the cell's size, mostly for the ions' polarisation beyond it. The motion and its forces are only those within the cell. By the forces that set off that motion, the phonons' mean energy is 22 meV, and so the Huang–Rhys factor is 14. That makes the band 0.19 eV wide at half its height in the cold, and 0.30 eV at 300 K. The two states' parabolas cross 2.2 eV up, which is the classical barrier to capture without light. Any error in DD-RSH-CAM's gap passes into these energies. Stiff modes rule the phonons' mean energy, so the Huang–Rhys factor is a lower bound. This hybrid's light, as it's calculated here, wasn't checked against measurement.", "The search can miss holes that are trapped on separate anions, and the hybrid was given a further start for them only where its notes say so, on one choice of atoms. So a state with several holes may lie lower than any here, by some tenths of an eV or more, which would move or add levels on the valence band's side.", "This Sr has no valence electron left to give once the defect's charge is −1, so at +1 the further holes are on the host's atoms."]}, "run_times": ["HSE06 single point, with a search for lower states, in our DFT code, 2 runs (48 atoms): 45 to 66 s each on 8 vCPUs (AMD EPYC, Intel Xeon).", "HSE06 relaxation, with a search for lower states, in our DFT code, 7 runs (48 atoms): 31 to 1,087 s each on 8 vCPUs (AMD EPYC, Intel Xeon).", "HSE06 band edges of the host in our DFT code (4 atoms): 3 s on 16 vCPUs (AMD EPYC).", "HSE06 relaxation of the host's own cell in our DFT code (4 atoms): 10 s on 8 vCPUs (Intel Xeon).", "HSE06 band edges of the host in our DFT code (4 atoms): 5 s on 8 vCPUs (AMD EPYC).", "DD-RSH-CAM single point, with a search for lower states, in our DFT code, 2 runs (48 atoms): 85 to 108 s each on 8 vCPUs (AMD EPYC, Intel Xeon).", "DD-RSH-CAM relaxation, with a search for lower states, in our DFT code, 8 runs (48 atoms): 56 to 719 s each on 8 vCPUs (AMD EPYC, Intel Xeon).", "DD-RSH-CAM band edges of the host in our DFT code (4 atoms): 5 s on 16 vCPUs (AMD EPYC).", "DD-RSH-CAM relaxation of the host's own cell in our DFT code (4 atoms): 28 s on 8 vCPUs (Intel Xeon).", "DD-RSH-CAM band edges of the host in our DFT code (4 atoms): 12 s on 8 vCPUs (Intel Xeon).", "HSE06 single point of a reference in our DFT code, 2 runs (1 atoms): 11 to 14 s each on 8 vCPUs (AMD EPYC, Intel Xeon).", "r²SCAN single point, with a search for lower states, in our DFT code, 4 runs (48 atoms): 36 to 109 s each on 8 vCPUs (Intel Xeon).", "r²SCAN single point of a reference in our DFT code, 2 runs (1 atoms): 6 to 7 s each on 8 vCPUs (Intel Xeon)."]}